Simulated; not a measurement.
{"series": "Mo adatoms at a close-packed step of Mo(110), with a solute in its edge", "what_changes": "the solute", "about": "These values are gathered from the members' own records, and the series may have further members that aren't given here. A pair of members is compared in the methods that have both. The methods disagree on it if two put it in opposite orders, each by more than any stated margin, and it's otherwise too close to tell if one is within that margin. Signs are counted likewise. A percentage is null where the mean size is within the margin. Agreement between methods doesn't show that they're right.", "quantities": [{"quantity": "barrier for hopping along the step's foot, in eV", "methods_and_checks": ["Plane-wave PAW in the DFT code. Sites and paths were searched on a learned potential that was corrected to each member's first method, and were converged in every semilocal one, while any hybrid's values are single points. The steps lie only four to six rows apart, and wider terraces weren't tried. That, the slab's thinness and its k-mesh can each move a small value by a large part of itself. A barrier for hopping is the highest saddle on the lowest route that was found from the adatom's lowest site to a copy of it, less that site's energy. Against 5 measured barriers along steps, r²SCAN+rVV10's median error is 35% (0.27 eV), and against 10 measured Ehrlich–Schwoebel barriers it is 0.15 eV (120% of their mean size), with 0.68 eV the worst. PBEsol's are 39% and 136%, and RPBE's 30% and 98%. Always guessing the median measured value would err by 18% and 0.05 eV (44%), so both miss our marks. It was noticed afterwards that one measured descent probably counts from a trap at the step's brink. Counted so, r²SCAN+rVV10's median error falls to 0.10 eV (85%), which still misses. Real steps have kinks, at which descent can be easier."], "members": [{"member": "none", "note": "Its own record lists a doubt."}, {"member": "Mg", "note": "Its own record lists a doubt, and the adatom is only metastable on the surface."}, {"member": "Al", "note": "Its own record lists a doubt, and the adatom is only metastable on the surface."}, {"member": "Si", "note": "Its own record lists a doubt, and the adatom is only metastable on the surface."}, {"member": "Ti", "note": "Its own record lists a doubt, and the adatom is only metastable on the surface."}, {"member": "Mn", "note": "Its own record lists a doubt."}, {"member": "Co", "note": "Its own record lists a doubt."}, {"member": "Ni", "note": "Its own record lists a doubt, and the adatom is only metastable on the surface."}, {"member": "Cu", "note": "Its own record lists a doubt, and the adatom is only metastable on the surface."}, {"member": "Zn", "note": "Its own record lists a doubt, and the adatom is only metastable on the surface."}, {"member": "Ge", "note": "Its own record lists a doubt, and the adatom is only metastable on the surface."}, {"member": "Ru", "note": "Its own record lists a doubt."}, {"member": "Ag", "note": "Its own record lists a doubt, and the adatom is only metastable on the surface."}, {"member": "In", "note": "Its own record lists a doubt, and the adatom is only metastable on the surface."}, {"member": "Sn", "note": "Its own record lists a doubt, and the adatom is only metastable on the surface."}, {"member": "Sb", "note": "Its own record lists a doubt, and the adatom is only metastable on the surface."}, {"member": "Ta", "note": "Its own record lists a doubt."}, {"member": "W", "note": "Its own record lists a doubt."}, {"member": "Bi", "note": "Its own record lists a doubt, and the adatom is only metastable on the surface."}], "agreement": {"margin": 0.02, "all methods": {"on_each_member's_sign": {"agree": 19, "disagree": 0}, "on_each_pair's_order": {"agree": 106, "disagree": 7, "too_close_to_tell": 58}}}}, {"quantity": "Ehrlich–Schwoebel barrier, by a hop, in eV"}, {"quantity": "Ehrlich–Schwoebel barrier, by exchange, in eV"}, {"quantity": "energy at the step's foot, from the terrace, in eV", "methods_and_checks": ["Plane-wave PAW in the DFT code. Sites and paths were searched on a learned potential that was corrected to each member's first method, and were converged in every semilocal one, while any hybrid's values are single points. The steps lie only four to six rows apart, and wider terraces weren't tried. That, the slab's thinness and its k-mesh can each move a small value by a large part of itself. It is negative where the step's foot binds the adatom more strongly than the terrace does. It wasn't checked against measurements."], "members": [{"member": "none", "note": "Its own record lists a doubt."}, {"member": "Mg", "note": "Its own record lists a doubt, and the adatom is only metastable on the surface."}, {"member": "Al", "note": "Its own record lists a doubt, and the adatom is only metastable on the surface."}, {"member": "Si", "note": "Its own record lists a doubt, and the adatom is only metastable on the surface."}, {"member": "Ti", "note": "Its own record lists a doubt, and the adatom is only metastable on the surface."}, {"member": "Mn", "note": "Its own record lists a doubt."}, {"member": "Co", "note": "Its own record lists a doubt."}, {"member": "Ni", "note": "Its own record lists a doubt, and the adatom is only metastable on the surface."}, {"member": "Cu", "note": "Its own record lists a doubt, and the adatom is only metastable on the surface."}, {"member": "Zn", "note": "Its own record lists a doubt, and the adatom is only metastable on the surface."}, {"member": "Ge", "note": "Its own record lists a doubt, and the adatom is only metastable on the surface."}, {"member": "Ru", "note": "Its own record lists a doubt."}, {"member": "Ag", "note": "Its own record lists a doubt, and the adatom is only metastable on the surface."}, {"member": "In", "note": "Its own record lists a doubt, and the adatom is only metastable on the surface."}, {"member": "Sn", "note": "Its own record lists a doubt, and the adatom is only metastable on the surface."}, {"member": "Sb", "note": "Its own record lists a doubt, and the adatom is only metastable on the surface."}, {"member": "Ta", "note": "Its own record lists a doubt."}, {"member": "W", "note": "Its own record lists a doubt."}, {"member": "Bi", "note": "Its own record lists a doubt, and the adatom is only metastable on the surface."}], "agreement": {"margin": 0.02, "all methods": {"on_each_member's_sign": {"agree": 19, "disagree": 0}, "on_each_pair's_order": {"agree": 140, "disagree": 5, "too_close_to_tell": 26}}}}, {"quantity": "adsorption energy at the step's foot, in eV", "methods_and_checks": ["Plane-wave PAW in the DFT code. Sites and paths were searched on a learned potential that was corrected to each member's first method, and were converged in every semilocal one, while any hybrid's values are single points. The steps lie only four to six rows apart, and wider terraces weren't tried. That, the slab's thinness and its k-mesh can each move a small value by a large part of itself. An adsorption energy is from the clean slab and the free atom, and is negative where the atom binds. Against 26 measured adsorption energies of metal atoms, nearly all on metals, r²SCAN+rVV10's median error is 26% (0.53 eV; always guessing the measured median gives 15%), and it binds too strongly in 21. That misses our mark of 10%."], "members": [{"member": "none", "note": "Its own record lists a doubt."}, {"member": "Mg", "note": "Its own record lists a doubt, and the adatom is only metastable on the surface."}, {"member": "Al", "note": "Its own record lists a doubt, and the adatom is only metastable on the surface."}, {"member": "Si", "note": "Its own record lists a doubt, and the adatom is only metastable on the surface."}, {"member": "Ti", "note": "Its own record lists a doubt, and the adatom is only metastable on the surface."}, {"member": "Mn", "note": "Its own record lists a doubt."}, {"member": "Co", "note": "Its own record lists a doubt."}, {"member": "Ni", "note": "Its own record lists a doubt, and the adatom is only metastable on the surface."}, {"member": "Cu", "note": "Its own record lists a doubt, and the adatom is only metastable on the surface."}, {"member": "Zn", "note": "Its own record lists a doubt, and the adatom is only metastable on the surface."}, {"member": "Ge", "note": "Its own record lists a doubt, and the adatom is only metastable on the surface."}, {"member": "Ru", "note": "Its own record lists a doubt."}, {"member": "Ag", "note": "Its own record lists a doubt, and the adatom is only metastable on the surface."}, {"member": "In", "note": "Its own record lists a doubt, and the adatom is only metastable on the surface."}, {"member": "Sn", "note": "Its own record lists a doubt, and the adatom is only metastable on the surface."}, {"member": "Sb", "note": "Its own record lists a doubt, and the adatom is only metastable on the surface."}, {"member": "Ta", "note": "Its own record lists a doubt."}, {"member": "W", "note": "Its own record lists a doubt."}, {"member": "Bi", "note": "Its own record lists a doubt, and the adatom is only metastable on the surface."}], "agreement": {"margin": 0.02, "all methods": {"on_each_member's_sign": {"agree": 19, "disagree": 0}, "on_each_pair's_order": {"agree": 144, "disagree": 2, "too_close_to_tell": 25}}}}]}